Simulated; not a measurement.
{"formula": "Ac3WO7", "space_group": "Cmcm", "property": "band gap", "method": {"name": "HSE06, without phonons or spin–orbit coupling", "program": "dft", "known_error": "In our one test on a magnet of a 4d or 5d metal HSE06's gap was about 2 eV wider than the measured one, and in 44 magnetic insulators of 3d metals it missed by 0.7 eV on average."}, "notes": ["Spin–orbit coupling, which is left out, may change this gap.", "An atomic sphere holds only a third to three quarters of a 4d or 5d ion's spin.", "Coordinates of k are in the reciprocal axes of the conventional cell.", "The remaining notes are on the crystal's structure and ground state.", "The gap in r²SCAN+U may be too narrow, but a U on Mo or W can also open a gap in a crystal that is really a metal.", "The magnetic orders were compared without spin–orbit coupling, which is strong on W, and can change which is lowest.", "r²SCAN+U can choose the wrong magnetic order, or give one to a crystal that really has none.", "A U can give moments to a compound with one d electron that really has none, as it does the metal SrVO₃, and VO₂, whose ions really pair."], "caution": "Some of these results are doubtful; see the notes after them.", "structure": {"cell": {"a": 7.953, "b": 11.353, "c": 8.01}, "sites": [["Ac", "4a", 0, 0, 0], ["Ac", "8g", 0.2343, 0.2662, 0.25], ["W", "4b", 0, 0.5, 0], ["O", "4c", 0, 0.1314, 0.25], ["O", "4c", 0, 0.4461, 0.25], ["O", "4c", 0, 0.8702, 0.25], ["O", "16h", 0.1845, 0.3836, 0.5242]], "relaxed_in": "r²SCAN+U (U = 3 eV on W)", "starting_structure": "a calculated one from the Alexandria database"}, "values": {"band_gap_eV": 1.38, "gap_type": "indirect", "valence_top_at": "zone-boundary point k = (0, 0, 0.5)", "conduction_bottom_at": "Γ", "least_direct_gap_eV": 1.62, "least_direct_gap_at": "Γ", "band_gap_with_spin_orbit_eV": null, "sizes_of_the_largest_moments_within_atomic_spheres_μB": {"W": 0.44}}, "ground_state": {"method": "r²SCAN+U", "program": "dft", "energy_above_hull_meV_per_atom": 41, "band_gap_eV": 1.61, "band_gap_with_spin_orbit_eV": 1.52, "magnetic_order": "antiferromagnetic"}, "notes_on_the_results": {"notes": ["HSE06 can hold up moments and open a false gap in a compound of a 4d or 5d metal that is really a metal, as many ruthenates and molybdates are.", "HSE06 with spin–orbit coupling isn't set up here for magnets. The change that the coupling makes in r²SCAN+U would leave a gap of 1.29 eV, but what it does to this partly filled shell there needn't hold in HSE06.", "The remaining notes are on the crystal's structure and ground state.", "The lowest calculated mixture of competing phases rests on the fitted energy of W, with which that metal's compounds are usually off by 0.1 eV for each of its atoms, and seldom by over 0.3. Alloys and other metal-rich compounds of W are left out in r²SCAN+U, and one of them might lower the mixture."]}, "run_times": {"this_property": ["HSE06 single point with band energies, 2 runs (22 atoms, 16 k-points, bands at 1 k-point, spin-polarised): 53 to 62 s each on 32 vCPUs (Intel Xeon).", "PBEsol+U single point, 2 runs (22 atoms, 8 k-points, spin-polarised): 47 to 52 s each on 4 vCPUs (Intel Xeon).", "PBEsol+U search for the lowest filling of the orbitals (22 atoms, 8 k-points, spin-polarised, light settings): 2.2 min on 4 vCPUs (Intel Xeon).", "Together these used 77 vCPU-minutes."]}}